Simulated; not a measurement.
{"material": "amorphous La₀.₆Ba₀.₄O₁.₃ on Ge", "family": "amorphous insulators on silicon, germanium and other cubic channels", "design": {"channel": "Ge", "host": "La", "guest": "Ba", "share": 0.4, "nitrogen": 0}, "what": "one cell of amorphous La₀.₆Ba₀.₄O₁.₃", "formula": "Ba16La24O52", "method": "Quenched from the melt with the learned potential PET-MAD, which also gave the vibrations, and relaxed with its cell in r²SCAN (our DFT code). The gap with vibrations is from one snapshot, so its difference from the gap at rest is noisy. A gap is at Γ. It passes over one filled level for every 20 anions, and up to as many empty ones that are spread over fewer than ten atoms. The optical permittivity is from r²SCAN in VASP.", "check_against_measurements": {"summary": "This method failed its check, against internal photoemission from one group on 12 channels and photoemission from seven groups on silicon. Between channels, a change in the insulator's conduction edge over the channel's valence edge was 0.68 eV off (root mean square), where 0.5 was allowed and predicting no change gives 0.70. A change of insulator was 0.69 eV off for electrons, against 0.64, and 0.87 for holes, against 0.92. Without silica, both were about twice as far off as predicting no change. Against internal photoemission, the conduction edges of insulators other than silica lay 0.5 eV too low on silicon, on average, and 0.5 eV too high on germanium. Barriers for holes were 0.7 eV too high on average, and Al₂O₃'s and HfO₂'s on silicon 0.9 to 2.3 eV too high. Nine of the alloy channels weren't compared, SiGe among them. The channel's gap, which the barrier for electrons subtracts, is unchecked, as are the density, the permittivity and the bonds.", "properties": {}}, "caveats": ["By our own rule, a cell is partly crystallised if its cations' strongest Bragg peak is over half a perfect crystal's. Glassy ones have 0.15 to 0.4 of it, and some lie between.", "The hybrid's gaps of these glasses can miss those of real films by about 2 eV either way. Silica's is 9.9 eV against a measured 8.9 (Afanas'ev and Stesmans, 2000)."], "quench_ps": 13.8, "partly_crystallised": false, "density_g_cm3": 5.549, "optical_permittivity_zz": 3.866, "gap_ev": {"r2scan": 2.937, "hse06": 3.861, "dielectric_dependent_pbe0": 4.663, "dielectric_dependent_pbe0_with_vibrations": 4.418}, "cations": {"Ba": {"anions_around": 5.125, "median_bond_angstrom": 2.685}, "La": {"anions_around": 5.625, "median_bond_angstrom": 2.423}}, "largest_force_left_ev_angstrom": 0.037, "structure_from_learned_potential": {"lattice_angstrom": [[12.342, 0.0, 0.0], [0.0, 12.342, 0.0], [0.0, 0.0, 12.342]], "sites_fractional": [["La", 0.6971, 0.121, 0.7055], ["Ba", 0.1846, 0.2769, 0.0192], ["La", 0.0689, 0.2529, 0.4818], ["O", 0.6371, 0.5452, 0.6825], ["La", 0.2742, 0.8197, 0.7271], ["La", 0.4894, 0.956, 0.4941], ["O", 0.5949, 0.4868, 0.1281], ["O", 0.9006, 0.5578, 0.6967], ["Ba", 0.5027, 0.2975, 0.4379], ["La", 0.0219, 0.7513, 0.9166], ["La", 0.2323, 0.6518, 0.0901], ["La", 0.5674, 0.376, 0.7514], ["O", 0.9056, 0.3128, 0.3718], ["O", 0.1427, 0.5855, 0.2396], ["La", 0.8064, 0.9672, 0.9634], ["La", 0.2022, 0.9726, 0.4893], ["O", 0.837, 0.0524, 0.3135], ["Ba", 0.2867, 0.1317, 0.2807], ["O", 0.9253, 0.1816, 0.59], ["O", 0.6555, 0.9781, 0.83], ["O", 0.1168, 0.097, 0.1301], ["O", 0.977, 0.9357, 0.9039], ["Ba", 0.3193, 0.1696, 0.7018], ["La", 0.2709, 0.4238, 0.2666], ["O", 0.6706, 0.2852, 0.589], ["La", 0.9983, 0.4798, 0.3155], ["Ba", 0.0406, 0.6684, 0.5955], ["O", 0.1013, 0.1003, 0.3807], ["O", 0.6643, 0.2382, 0.3168], ["La", 0.8092, 0.2605, 0.9641], ["O", 0.3296, 0.8347, 0.5524], ["Ba", 0.9874, 0.0043, 0.7119], ["Ba", 0.0251, 0.909, 0.229], ["O", 0.1564, 0.302, 0.6496], ["Ba", 0.5093, 0.6333, 0.9942], ["O", 0.3014, 0.4608, 0.0721], ["O", 0.5731, 0.9792, 0.0758], ["Ba", 0.4731, 0.6268, 0.5881], ["O", 0.0595, 0.4773, 0.487], ["O", 0.0853, 0.798, 0.7484], ["O", 0.6361, 0.7596, 0.2404], ["O", 0.3972, 0.4174, 0.6688], ["La", 0.7713, 0.6929, 0.1146], ["La", 0.7865, 0.1721, 0.4551], ["O", 0.002, 0.3173, 0.9274], ["O", 0.2394, 0.6111, 0.6564], ["O", 0.8674, 0.3355, 0.1327], ["O", 0.5325, 0.1863, 0.774], ["O", 0.1574, 0.6048, 0.9215], ["La", 0.247, 0.4447, 0.553], ["O", 0.137, 0.8133, 0.0616], ["La", 0.4991, 0.073, 0.9261], ["Ba", 0.0012, 0.4771, 0.0465], ["O", 0.0996, 0.3419, 0.2171], ["O", 0.0894, 0.8316, 0.4287], ["O", 0.1898, 0.0029, 0.6768], ["O", 0.8642, 0.8425, 0.1123], ["O", 0.7491, 0.3898, 0.8367], ["O", 0.3529, 0.5365, 0.4103], ["Ba", 0.7695, 0.4633, 0.5429], ["La", 0.7282, 0.4022, 0.2415], ["O", 0.3435, 0.924, 0.3303], ["O", 0.4074, 0.2985, 0.2261], ["La", 0.6735, 0.0998, 0.1908], ["Ba", 0.2591, 0.7279, 0.3747], ["Ba", 0.1782, 0.9934, 0.9686], ["Ba", 0.5231, 0.595, 0.2935], ["O", 0.6729, 0.7267, 0.9204], ["Ba", 0.7458, 0.8771, 0.3912], ["O", 0.2495, 0.3081, 0.4154], ["O", 0.6186, 0.2189, 0.038], ["O", 0.5698, 0.8108, 0.5945], ["La", 0.9674, 0.1885, 0.2126], ["O", 0.373, 0.0954, 0.5109], ["O", 0.6325, 0.4652, 0.3968], ["La", 0.4854, 0.8758, 0.2024], ["O", 0.5842, 0.9798, 0.3255], ["O", 0.4101, 0.6833, 0.805], ["O", 0.6866, 0.0268, 0.5415], ["La", 0.7707, 0.5776, 0.8201], ["O", 0.3313, 0.1541, 0.9546], ["Ba", 0.9681, 0.346, 0.7335], ["O", 0.8456, 0.5636, 0.2413], ["O", 0.4683, 0.4532, 0.8969], ["La", 0.3049, 0.53, 0.8175], ["O", 0.41, 0.9274, 0.8231], ["O", 0.8872, 0.6238, 0.9711], ["La", 0.5681, 0.8239, 0.7805], ["O", 0.8353, 0.1222, 0.835], ["O", 0.836, 0.106, 0.0839], ["La", 0.4795, 0.3489, 0.059], ["O", 0.3927, 0.7122, 0.1619]]}, "structure_after_r2scan": {"lattice_angstrom": [[12.029, -0.021, -0.134], [-0.021, 12.593, 0.096], [-0.134, 0.096, 12.571]], "sites_fractional": [["La", 0.6941, 0.1175, 0.7048], ["Ba", 0.1812, 0.2737, 0.0262], ["La", 0.0732, 0.2517, 0.4778], ["O", 0.6395, 0.5353, 0.6771], ["La", 0.2675, 0.8225, 0.7238], ["La", 0.4953, 0.9515, 0.4989], ["O", 0.5819, 0.4842, 0.1362], ["O", 0.9019, 0.5421, 0.6959], ["Ba", 0.5025, 0.3008, 0.4387], ["La", 0.0265, 0.7607, 0.9205], ["La", 0.2337, 0.6479, 0.0951], ["La", 0.5629, 0.3763, 0.7544], ["O", 0.9047, 0.3076, 0.372], ["O", 0.142, 0.5801, 0.2398], ["La", 0.8298, 0.9826, 0.9566], ["La", 0.1983, 0.9647, 0.4798], ["O", 0.8342, 0.0586, 0.3098], ["Ba", 0.2945, 0.129, 0.2849], ["O", 0.9306, 0.1746, 0.5827], ["O", 0.657, 0.9842, 0.8473], ["O", 0.1251, 0.0957, 0.1321], ["O", 0.0022, 0.9513, 0.8956], ["Ba", 0.3155, 0.1666, 0.6952], ["La", 0.2751, 0.4222, 0.2694], ["O", 0.6745, 0.2776, 0.5909], ["La", 0.9943, 0.4751, 0.3094], ["Ba", 0.034, 0.6607, 0.5971], ["O", 0.1029, 0.1032, 0.3768], ["O", 0.6563, 0.2336, 0.3117], ["La", 0.8065, 0.2648, 0.9671], ["O", 0.3232, 0.8283, 0.5534], ["Ba", 0.9868, 0.9979, 0.6997], ["Ba", 0.0405, 0.9093, 0.2143], ["O", 0.1552, 0.3033, 0.6452], ["Ba", 0.5033, 0.6238, 0.9996], ["O", 0.2945, 0.4603, 0.0762], ["O", 0.5194, 0.005, 0.0975], ["Ba", 0.4702, 0.6334, 0.601], ["O", 0.0605, 0.4817, 0.4784], ["O", 0.074, 0.7963, 0.7426], ["O", 0.6506, 0.7683, 0.2337], ["O", 0.3956, 0.4264, 0.6722], ["La", 0.7772, 0.6991, 0.1028], ["La", 0.7841, 0.1705, 0.4532], ["O", 0.0014, 0.3233, 0.9286], ["O", 0.2335, 0.6088, 0.6541], ["O", 0.8695, 0.3317, 0.1327], ["O", 0.5323, 0.1873, 0.7702], ["O", 0.1612, 0.6177, 0.9238], ["La", 0.2482, 0.4471, 0.5516], ["O", 0.1493, 0.8143, 0.0636], ["La", 0.4962, 0.0838, 0.9276], ["Ba", 0.0009, 0.4801, 0.0439], ["O", 0.1024, 0.3385, 0.2263], ["O", 0.0777, 0.8311, 0.4214], ["O", 0.1876, 0.9986, 0.6634], ["O", 0.8855, 0.8414, 0.0825], ["O", 0.7402, 0.4013, 0.8528], ["O", 0.3608, 0.5373, 0.4119], ["Ba", 0.7755, 0.4523, 0.5452], ["La", 0.7242, 0.3967, 0.2355], ["O", 0.3363, 0.9119, 0.3344], ["O", 0.4, 0.2928, 0.2196], ["La", 0.6641, 0.1012, 0.1905], ["Ba", 0.2491, 0.7173, 0.3795], ["Ba", 0.2013, 0.9939, 0.9684], ["Ba", 0.5391, 0.6023, 0.3028], ["O", 0.6678, 0.7175, 0.927], ["Ba", 0.7626, 0.886, 0.3833], ["O", 0.2624, 0.3094, 0.4221], ["O", 0.6157, 0.2232, 0.0382], ["O", 0.5618, 0.818, 0.6269], ["La", 0.9699, 0.1847, 0.2166], ["O", 0.3806, 0.0875, 0.51], ["O", 0.6434, 0.4571, 0.3915], ["La", 0.4795, 0.8717, 0.2117], ["O", 0.5852, 0.9735, 0.33], ["O", 0.4065, 0.6865, 0.8075], ["O", 0.6941, 0.0232, 0.5432], ["La", 0.7716, 0.5763, 0.8154], ["O", 0.328, 0.1704, 0.9372], ["Ba", 0.9654, 0.3281, 0.735], ["O", 0.8441, 0.5583, 0.2189], ["O", 0.4624, 0.4529, 0.8965], ["La", 0.2974, 0.5345, 0.8169], ["O", 0.3948, 0.9336, 0.8392], ["O", 0.8931, 0.6291, 0.9632], ["La", 0.5578, 0.83, 0.8045], ["O", 0.8398, 0.1373, 0.8295], ["O", 0.8345, 0.1069, 0.0833], ["La", 0.4701, 0.3497, 0.0582], ["O", 0.3987, 0.7018, 0.1695]]}, "run_times": ["r²SCAN and HSE06 on the channel's crystal in our DFT code (8 atoms): 44 s on 16 vCPUs (Intel Xeon).", "melt, quench and vibrations of the glass with PET-MAD, 6 runs (92 atoms): 1,150 to 1,596 s each on 4 vCPUs (AMD EPYC).", "r²SCAN relaxation of the glass in our DFT code, 6 runs (92 atoms): 134 to 683 s each on 16 vCPUs (AMD EPYC, Intel Xeon).", "levels of the glass in our DFT code, once with HSE06 and twice with dielectric-dependent PBE0, 6 runs (92 atoms): 277 to 799 s each on 16 vCPUs (AMD EPYC, Intel Xeon).", "melt and quench of the insulator on the channel with PET-MAD, 10 runs (212 atoms): 581 to 972 s each on 16 vCPUs (AMD EPYC, Intel Xeon).", "r²SCAN relaxation of the stack in our DFT code, 10 runs (212 atoms): 430 to 1,170 s each on 16 vCPUs (AMD EPYC, Intel Xeon)."]}